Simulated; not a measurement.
{"material": "amorphous Ti₁O₁.₂₂N₀.₅₂ on GaN", "family": "amorphous insulators on GaN and silicon carbide", "design": {"channel": "GaN", "host": "Ti", "guest": null, "share": 0.1, "nitrogen": 0.3}, "what": "one periodic stack of amorphous Ti₁O₁.₂₂N₀.₅₂ and GaN(0001), with two interfaces", "formula": "Ga120Ti42H18N144O57", "method": "Quenched from the melt with the learned potential PET-MAD, and partly relaxed in r²SCAN with the channel's inner planes held. The barriers use this stack's line-up, HSE06 edges for the channel, and dielectric-dependent PBE0 edges for the vibrating glass. The channel is two mirrored halves, whose backs are capped with hydrogen and face each other across a gap.", "check_against_measurements": {"summary": "Barriers for holes were compared with 18 photoemission values from three groups, mostly of simple oxides on GaN. A change of insulator within one group's values was 0.63 eV off, against 1.03 eV for predicting no change, but among the metal oxides alone it was hardly better than predicting no change. Barriers for electrons failed the same check (1.6 eV off, no better than no change), and oxynitrides, the interface's own dipole and the other properties are unchecked.", "properties": {"barrier for holes": {"bar": "missed, with an error in a change of 0.63 eV, where 0.5 was allowed and predicting no change gives 1.03", "least_change_taken_as_resolved": "0.65 eV"}}, "failed": {"barrier for electrons": "an error in a change of 1.63 eV, against a bar of 0.50 and 1.60 for predicting no change"}}, "known_limit": "Against 12 measured cases on GaN and SiC, ten of this method's conduction edges were within about 0.8 eV, as often high as low. MgO's was about 3 eV too low, and that of an oxide of Al and Ti 1.5 eV too high. So a change in the barrier for electrons between insulators was no better than predicting none.", "caveats": ["By our own rule, a cell is partly crystallised if its cations' strongest Bragg peak is over half a perfect crystal's. Glassy ones have 0.15 to 0.4 of it, and some lie between.", "The hybrid's gaps of these glasses can miss those of real films by about 2 eV either way. Silica's is 9.9 eV against a measured 8.9 (Afanas'ev and Stesmans, 2000), and MgO's barriers on GaN are 2.3 eV for holes and 0.1 for electrons, against a measured 1.2 and 2.8 (Supardan and colleagues, 2019)."], "against_photoemission": "This very pair wasn't compared. In the check's TiO₂ on GaN, the insulator's conduction edge over the channel's valence edge is 0.53 eV above one group's measured value, and the barrier for holes is 0.34 eV above one group's measured value. Nitrogen moves the valence edge, and this design may miss by another amount.", "quench_ps": 13.8, "partly_crystallised": false, "strongest_bragg_peak_of_the_cations": 0.328, "barriers_ev": {"electrons": 0.073, "holes": -0.141}, "r2scan_gap_at_one_k_point_ev": 1.813, "largest_force_left_ev_angstrom": 0.475, "structure_from_learned_potential": {"lattice_angstrom": [[9.567, 5.524, 0.0], [-9.567, 5.524, 0.0], [0.0, 0.0, 44.501]], "sites_fractional": [["Ga", 0.9983, 0.4967, 0.6297], ["Ga", 0.1625, 0.8351, 0.6305], ["Ga", 0.0003, 0.001, 0.6287], ["Ga", 0.1652, 0.33, 0.6331], ["Ga", 0.3277, 0.6613, 0.6302], ["Ga", 0.3331, 0.1695, 0.6319], ["Ga", 0.4992, 0.4996, 0.6279], ["Ga", 0.6614, 0.8329, 0.6317], ["Ga", 0.492, 0.9965, 0.63], ["Ga", 0.6665, 0.3314, 0.6288], ["Ga", 0.8325, 0.6698, 0.6312], ["Ga", 0.8345, 0.1638, 0.6309], ["N", 0.1638, 0.6673, 0.6169], ["N", 0.3299, 0.0018, 0.6159], ["N", 0.1679, 0.1682, 0.616], ["N", 0.3291, 0.4964, 0.6162], ["N", 0.4936, 0.8304, 0.616], ["N", 0.5001, 0.3317, 0.6153], ["N", 0.6651, 0.6692, 0.6162], ["N", 0.829, 0.9965, 0.6163], ["N", 0.6645, 0.1612, 0.6172], ["N", 0.8335, 0.5019, 0.6159], ["N", 0.9969, 0.8327, 0.6151], ["N", 0.0002, 0.3298, 0.6158], ["Ga", 0.1664, 0.6671, 0.5724], ["Ga", 0.3327, 0.0006, 0.5722], ["Ga", 0.1675, 0.1676, 0.5724], ["Ga", 0.3319, 0.499, 0.5722], ["Ga", 0.4993, 0.8328, 0.5723], ["Ga", 0.4995, 0.3323, 0.5718], ["Ga", 0.6672, 0.6678, 0.5723], ["Ga", 0.8324, 0.9993, 0.5723], ["Ga", 0.6667, 0.1655, 0.5724], ["Ga", 0.8338, 0.5009, 0.5721], ["Ga", 0.9996, 0.833, 0.5718], ["Ga", 0.0006, 0.3325, 0.5723], ["N", 0.0, 0.5, 0.5578], ["N", 0.1667, 0.8333, 0.5578], ["N", 0.0, 0.0, 0.5578], ["N", 0.1667, 0.3333, 0.5578], ["N", 0.3333, 0.6667, 0.5578], ["N", 0.3333, 0.1667, 0.5578], ["N", 0.5, 0.5, 0.5578], ["N", 0.6667, 0.8333, 0.5578], ["N", 0.5, 0.0, 0.5578], ["N", 0.6667, 0.3333, 0.5578], ["N", 0.8333, 0.6667, 0.5578], ["N", 0.8333, 0.1667, 0.5578], ["Ga", 0.0, 0.5, 0.5138], ["Ga", 0.1667, 0.8333, 0.5138], ["Ga", 0.0, 0.0, 0.5138], ["Ga", 0.1667, 0.3333, 0.5138], ["Ga", 0.3333, 0.6667, 0.5138], ["Ga", 0.3333, 0.1667, 0.5138], ["Ga", 0.5, 0.5, 0.5138], ["Ga", 0.6667, 0.8333, 0.5138], ["Ga", 0.5, 0.0, 0.5138], ["Ga", 0.6667, 0.3333, 0.5138], ["Ga", 0.8333, 0.6667, 0.5138], ["Ga", 0.8333, 0.1667, 0.5138], ["N", 0.1667, 0.6667, 0.4994], ["N", 0.3333, 1.0, 0.4994], ["N", 0.1667, 0.1667, 0.4994], ["N", 0.3333, 0.5, 0.4994], ["N", 0.5, 0.8333, 0.4994], ["N", 0.5, 0.3333, 0.4994], ["N", 0.6667, 0.6667, 0.4994], ["N", 0.8333, 1.0, 0.4994], ["N", 0.6667, 0.1667, 0.4994], ["N", 0.8333, 0.5, 0.4994], ["N", 0.0, 0.8333, 0.4994], ["N", 1.0, 0.3333, 0.4994], ["Ga", 0.1667, 0.6667, 0.4554], ["Ga", 0.3333, 1.0, 0.4554], ["Ga", 0.1667, 0.1667, 0.4554], ["Ga", 0.3333, 0.5, 0.4554], ["Ga", 0.5, 0.8333, 0.4554], ["Ga", 0.5, 0.3333, 0.4554], ["Ga", 0.6667, 0.6667, 0.4554], ["Ga", 0.8333, 1.0, 0.4554], ["Ga", 0.6667, 0.1667, 0.4554], ["Ga", 0.8333, 0.5, 0.4554], ["Ga", 0.0, 0.8333, 0.4554], ["Ga", 1.0, 0.3333, 0.4554], ["N", 0.0, 0.5, 0.441], ["N", 0.1667, 0.8333, 0.441], ["N", 0.0, 0.0, 0.441], ["N", 0.1667, 0.3333, 0.441], ["N", 0.3333, 0.6667, 0.441], ["N", 0.3333, 0.1667, 0.441], ["N", 0.5, 0.5, 0.441], ["N", 0.6667, 0.8333, 0.441], ["N", 0.5, 0.0, 0.441], ["N", 0.6667, 0.3333, 0.441], ["N", 0.8333, 0.6667, 0.441], ["N", 0.8333, 0.1667, 0.441], ["Ga", 0.0, 0.5, 0.397], ["Ga", 0.1667, 0.8333, 0.397], ["Ga", 0.0, 0.0, 0.397], ["Ga", 0.1667, 0.3333, 0.397], ["Ga", 0.3333, 0.6667, 0.397], ["Ga", 0.3333, 0.1667, 0.397], ["Ga", 0.5, 0.5, 0.397], ["Ga", 0.6667, 0.8333, 0.397], ["Ga", 0.5, 0.0, 0.397], ["Ga", 0.6667, 0.3333, 0.397], ["Ga", 0.8333, 0.6667, 0.397], ["Ga", 0.8333, 0.1667, 0.397], ["N", 0.1667, 0.6667, 0.3827], ["N", 0.3333, 1.0, 0.3827], ["N", 0.1667, 0.1667, 0.3827], ["N", 0.3333, 0.5, 0.3827], ["N", 0.5, 0.8333, 0.3827], ["N", 0.5, 0.3333, 0.3827], ["N", 0.6667, 0.6667, 0.3827], ["N", 0.8333, 1.0, 0.3827], ["N", 0.6667, 0.1667, 0.3827], ["N", 0.8333, 0.5, 0.3827], ["N", 0.0, 0.8333, 0.3827], ["N", 1.0, 0.3333, 0.3827], ["H", 0.3333, 1.0, 0.3597], ["H", 0.1667, 0.1667, 0.3597], ["H", 0.3333, 0.5, 0.3597], ["H", 0.5, 0.8333, 0.3597], ["H", 0.6667, 0.6667, 0.3597], ["H", 0.6667, 0.1667, 0.3597], ["H", 0.8333, 0.5, 0.3597], ["H", 0.0, 0.8333, 0.3597], ["H", 1.0, 0.3333, 0.3597], ["Ga", 0.9944, 0.4981, 0.9997], ["Ga", 0.1681, 0.8353, 0.9978], ["Ga", 0.998, 0.9973, 0.0007], ["Ga", 0.1637, 0.3316, 0.0011], ["Ga", 0.3358, 0.6669, 1.0], ["Ga", 0.3303, 0.1692, 0.0013], ["Ga", 0.5009, 0.4996, 0.0011], ["Ga", 0.6668, 0.8336, 0.0016], ["Ga", 0.4981, 0.9989, 0.999], ["Ga", 0.6629, 0.3305, 0.9995], ["Ga", 0.8369, 0.6666, 0.997], ["Ga", 0.8296, 0.1664, 0.0006], ["N", 0.1661, 0.6664, 0.0122], ["N", 0.3323, 0.0012, 0.0135], ["N", 0.1616, 0.1649, 0.0153], ["N", 0.3322, 0.4988, 0.0141], ["N", 0.4995, 0.8341, 0.0151], ["N", 0.4988, 0.3329, 0.0149], ["N", 0.6705, 0.6673, 0.0136], ["N", 0.8334, 0.0008, 0.015], ["N", 0.6624, 0.1643, 0.0147], ["N", 0.8298, 0.4992, 0.0143], ["N", 0.0013, 0.832, 0.0139], ["N", 0.9979, 0.3339, 0.0148], ["Ga", 0.1664, 0.6669, 0.0574], ["Ga", 0.3332, 0.9998, 0.0578], ["Ga", 0.1657, 0.1662, 0.0588], ["Ga", 0.3333, 0.5, 0.0583], ["Ga", 0.5002, 0.834, 0.0585], ["Ga", 0.5005, 0.3332, 0.0585], ["Ga", 0.6683, 0.6669, 0.0579], ["Ga", 0.8338, 0.0005, 0.0586], ["Ga", 0.6659, 0.1663, 0.0582], ["Ga", 0.8328, 0.5002, 0.0579], ["Ga", 0.0001, 0.8326, 0.0578], ["Ga", 0.9995, 0.3335, 0.0584], ["N", 0.0, 0.5, 0.0727], ["N", 0.1667, 0.8333, 0.0727], ["N", 0.0, 0.0, 0.0727], ["N", 0.1667, 0.3333, 0.0727], ["N", 0.3333, 0.6667, 0.0727], ["N", 0.3333, 0.1667, 0.0727], ["N", 0.5, 0.5, 0.0727], ["N", 0.6667, 0.8333, 0.0727], ["N", 0.5, 0.0, 0.0727], ["N", 0.6667, 0.3333, 0.0727], ["N", 0.8333, 0.6667, 0.0727], ["N", 0.8333, 0.1667, 0.0727], ["Ga", 0.0, 0.5, 0.1167], ["Ga", 0.1667, 0.8333, 0.1167], ["Ga", 0.0, 0.0, 0.1167], ["Ga", 0.1667, 0.3333, 0.1167], ["Ga", 0.3333, 0.6667, 0.1167], ["Ga", 0.3333, 0.1667, 0.1167], ["Ga", 0.5, 0.5, 0.1167], ["Ga", 0.6667, 0.8333, 0.1167], ["Ga", 0.5, 0.0, 0.1167], ["Ga", 0.6667, 0.3333, 0.1167], ["Ga", 0.8333, 0.6667, 0.1167], ["Ga", 0.8333, 0.1667, 0.1167], ["N", 0.1667, 0.6667, 0.1311], ["N", 0.3333, 1.0, 0.1311], ["N", 0.1667, 0.1667, 0.1311], ["N", 0.3333, 0.5, 0.1311], ["N", 0.5, 0.8333, 0.1311], ["N", 0.5, 0.3333, 0.1311], ["N", 0.6667, 0.6667, 0.1311], ["N", 0.8333, 1.0, 0.1311], ["N", 0.6667, 0.1667, 0.1311], ["N", 0.8333, 0.5, 0.1311], ["N", 0.0, 0.8333, 0.1311], ["N", 1.0, 0.3333, 0.1311], ["Ga", 0.1667, 0.6667, 0.1751], ["Ga", 0.3333, 1.0, 0.1751], ["Ga", 0.1667, 0.1667, 0.1751], ["Ga", 0.3333, 0.5, 0.1751], ["Ga", 0.5, 0.8333, 0.1751], ["Ga", 0.5, 0.3333, 0.1751], ["Ga", 0.6667, 0.6667, 0.1751], ["Ga", 0.8333, 1.0, 0.1751], ["Ga", 0.6667, 0.1667, 0.1751], ["Ga", 0.8333, 0.5, 0.1751], ["Ga", 0.0, 0.8333, 0.1751], ["Ga", 1.0, 0.3333, 0.1751], ["N", 0.0, 0.5, 0.1895], ["N", 0.1667, 0.8333, 0.1895], ["N", 0.0, 0.0, 0.1895], ["N", 0.1667, 0.3333, 0.1895], ["N", 0.3333, 0.6667, 0.1895], ["N", 0.3333, 0.1667, 0.1895], ["N", 0.5, 0.5, 0.1895], ["N", 0.6667, 0.8333, 0.1895], ["N", 0.5, 0.0, 0.1895], ["N", 0.6667, 0.3333, 0.1895], ["N", 0.8333, 0.6667, 0.1895], ["N", 0.8333, 0.1667, 0.1895], ["Ga", 0.0, 0.5, 0.2335], ["Ga", 0.1667, 0.8333, 0.2335], ["Ga", 0.0, 0.0, 0.2335], ["Ga", 0.1667, 0.3333, 0.2335], ["Ga", 0.3333, 0.6667, 0.2335], ["Ga", 0.3333, 0.1667, 0.2335], ["Ga", 0.5, 0.5, 0.2335], ["Ga", 0.6667, 0.8333, 0.2335], ["Ga", 0.5, 0.0, 0.2335], ["Ga", 0.6667, 0.3333, 0.2335], ["Ga", 0.8333, 0.6667, 0.2335], ["Ga", 0.8333, 0.1667, 0.2335], ["N", 0.1667, 0.6667, 0.2478], ["N", 0.3333, 1.0, 0.2478], ["N", 0.1667, 0.1667, 0.2478], ["N", 0.3333, 0.5, 0.2478], ["N", 0.5, 0.8333, 0.2478], ["N", 0.5, 0.3333, 0.2478], ["N", 0.6667, 0.6667, 0.2478], ["N", 0.8333, 1.0, 0.2478], ["N", 0.6667, 0.1667, 0.2478], ["N", 0.8333, 0.5, 0.2478], ["N", 0.0, 0.8333, 0.2478], ["N", 1.0, 0.3333, 0.2478], ["H", 0.3333, 1.0, 0.2708], ["H", 0.1667, 0.1667, 0.2708], ["H", 0.3333, 0.5, 0.2708], ["H", 0.5, 0.8333, 0.2708], ["H", 0.6667, 0.6667, 0.2708], ["H", 0.6667, 0.1667, 0.2708], ["H", 0.8333, 0.5, 0.2708], ["H", 0.0, 0.8333, 0.2708], ["H", 1.0, 0.3333, 0.2708], ["N", 0.6053, 0.7488, 0.7478], ["Ti", 0.701, 0.4983, 0.6912], ["N", 0.9315, 0.6685, 0.8112], ["O", 0.5535, 0.3013, 0.8692], ["O", 0.7427, 0.2189, 0.734], ["O", 0.1707, 0.4138, 0.8529], ["N", 0.701, 0.6798, 0.8492], ["O", 0.1508, 0.8671, 0.6712], ["O", 0.4347, 0.1097, 0.7315], ["O", 0.6756, 0.4276, 0.8195], ["N", 0.5439, 0.4045, 0.7203], ["O", 0.5407, 0.6825, 0.9094], ["O", 0.3075, 0.9638, 0.868], ["Ti", 0.6675, 0.1677, 0.9319], ["O", 0.8065, 0.3244, 0.9122], ["Ti", 0.1988, 0.2014, 0.9327], ["O", 0.8919, 0.218, 0.8614], ["Ti", 0.6063, 0.2814, 0.7358], ["Ti", 0.8682, 0.8269, 0.8235], ["O", 0.2157, 0.7718, 0.8274], ["O", 0.3792, 0.8326, 0.9068], ["Ti", 0.7144, 0.7289, 0.8911], ["O", 0.1139, 0.1275, 0.8688], ["O", 0.1928, 0.9919, 0.7784], ["Ti", 0.1764, 0.4801, 0.7016], ["Ti", 0.5137, 0.6231, 0.828], ["Ti", 0.0676, 0.0085, 0.7465], ["O", 0.3066, 0.198, 0.9613], ["O", 0.6929, 0.3416, 0.6702], ["N", 0.488, 0.9869, 0.9555], ["O", 0.5605, 0.2726, 0.7744], ["Ti", 0.9013, 0.2811, 0.7621], ["Ti", 0.7468, 0.0792, 0.8206], ["O", 0.5946, 0.0655, 0.8428], ["N", 0.8186, 0.4707, 0.7164], ["Ti", 0.4668, 0.82, 0.6892], ["O", 0.9565, 0.1511, 0.7699], ["N", 0.8672, 0.4946, 0.8615], ["Ti", 0.4679, 0.5706, 0.7592], ["O", 0.1372, 0.696, 0.7727], ["Ti", 0.9953, 0.329, 0.9384], ["N", 0.6785, 0.5434, 0.9044], ["Ti", 0.8611, 0.3395, 0.6954], ["O", 0.9947, 0.1636, 0.9167], ["Ti", 0.6899, 0.4802, 0.8622], ["O", 0.1662, 0.196, 0.7366], ["O", 0.1423, 0.322, 0.959], ["Ti", 0.355, 0.9713, 0.9271], ["Ti", 0.4926, 0.3715, 0.8045], ["O", 0.0721, 0.4224, 0.9044], ["Ti", 0.499, 0.8394, 0.7679], ["O", 0.381, 0.6925, 0.9593], ["Ti", 0.1158, 0.8177, 0.8012], ["O", 0.4499, 0.8519, 0.7282], ["O", 0.5032, 0.114, 0.9057], ["Ti", 0.9911, 0.6083, 0.7389], ["O", 0.1635, 0.9779, 0.7177], ["O", 0.9835, 0.9796, 0.9583], ["O", 0.5086, 0.5043, 0.9598], ["N", 0.6661, 0.3253, 0.9567], ["Ti", 0.2333, 0.3016, 0.8484], ["O", 0.9003, 0.8777, 0.7816], ["O", 0.4328, 0.7182, 0.8496], ["O", 0.0026, 0.4627, 0.6703], ["Ti", 0.496, 0.497, 0.9215], ["Ti", 0.3206, 0.7768, 0.8652], ["N", 0.8689, 0.9026, 0.901], ["Ti", 0.3197, 0.0265, 0.6939], ["O", 0.9977, 0.009, 0.6702], ["O", 0.4171, 0.9484, 0.7846], ["N", 0.677, 0.9656, 0.7844], ["O", 0.3257, 0.3443, 0.9084], ["O", 0.1537, 0.6368, 0.8745], ["Ti", 0.8301, 0.0099, 0.9373], ["N", 0.8335, 0.9748, 0.8379], ["O", 0.1287, 0.6094, 0.7174], ["Ti", 0.0024, 0.4082, 0.867], ["O", 0.3224, 0.653, 0.6728], ["Ti", 0.4815, 0.125, 0.8569], ["N", 0.3483, 0.1838, 0.6753], ["N", 0.8766, 0.6691, 0.9543], ["N", 0.8235, 0.1638, 0.9578], ["O", 0.8572, 0.1712, 0.6732], ["Ti", 0.8595, 0.4708, 0.8103], ["Ti", 0.9226, 0.0681, 0.8741], ["Ti", 0.1324, 0.9563, 0.8767], ["O", 0.3351, 0.4923, 0.7223], ["O", 0.6231, 0.8449, 0.6721], ["N", 0.0294, 0.778, 0.8936], ["O", 0.5084, 0.4848, 0.6693], ["Ti", 0.3905, 0.0853, 0.7776], ["O", 0.9681, 0.4694, 0.9579], ["Ti", 0.0221, 0.6812, 0.8555], ["O", 0.4105, 0.1676, 0.8191], ["Ti", 0.0074, 0.8317, 0.9357], ["O", 0.1641, 0.2254, 0.8124], ["N", 0.0022, 0.3221, 0.7189], ["Ti", 0.1611, 0.284, 0.7742], ["Ti", 0.8013, 0.4713, 0.9362], ["O", 0.6746, 0.8563, 0.9597], ["O", 0.5843, 0.5735, 0.793], ["N", 0.3922, 0.6523, 0.7878], ["Ti", 0.1869, 0.5842, 0.7951], ["O", 0.8938, 0.4624, 0.7695], ["N", 0.8334, 0.6849, 0.674], ["Ti", 0.9791, 0.8465, 0.6925], ["O", 0.2015, 0.0406, 0.9157], ["O", 0.3679, 0.3635, 0.7745], ["Ti", 0.7802, 0.908, 0.7577], ["O", 0.963, 0.7522, 0.7313], ["Ti", 0.3836, 0.3631, 0.6962], ["Ti", 0.0031, 0.166, 0.6962], ["O", 0.8173, 0.254, 0.8024], ["N", 0.4303, 0.4368, 0.8385], ["O", 0.1786, 0.8609, 0.9554], ["N", 0.0495, 0.8845, 0.838], ["N", 0.1733, 0.3221, 0.6766], ["O", 0.4422, 0.964, 0.672], ["N", 0.9104, 0.9737, 0.7231], ["Ti", 0.5098, 0.8223, 0.9365], ["O", 0.6854, 0.0022, 0.9133], ["O", 0.0394, 0.502, 0.8247], ["N", 0.1154, 0.4226, 0.7733]]}, "structure_after_r2scan": {"lattice_angstrom": [[9.567, 5.524, 0.0], [-9.567, 5.524, 0.0], [0.0, 0.0, 44.501]], "sites_fractional": [["Ga", 0.998, 0.4954, 0.6313], ["Ga", 0.1653, 0.8356, 0.6299], ["Ga", 0.9991, 0.0004, 0.6284], ["Ga", 0.1629, 0.327, 0.6325], ["Ga", 0.3274, 0.6612, 0.6297], ["Ga", 0.3344, 0.1701, 0.6308], ["Ga", 0.5015, 0.5013, 0.6268], ["Ga", 0.662, 0.833, 0.6314], ["Ga", 0.4931, 0.9978, 0.6294], ["Ga", 0.6675, 0.3327, 0.6294], ["Ga", 0.8341, 0.6705, 0.6308], ["Ga", 0.832, 0.1642, 0.6308], ["N", 0.1621, 0.6656, 0.6168], ["N", 0.3309, 0.0021, 0.6153], ["N", 0.1672, 0.1664, 0.6156], ["N", 0.3291, 0.4955, 0.6162], ["N", 0.4941, 0.8309, 0.6158], ["N", 0.5024, 0.3331, 0.6149], ["N", 0.6676, 0.6711, 0.6156], ["N", 0.8289, 0.9978, 0.6162], ["N", 0.6644, 0.1633, 0.6169], ["N", 0.8348, 0.5016, 0.6163], ["N", 0.9992, 0.8339, 0.615], ["N", 0.9985, 0.3297, 0.616], ["Ga", 0.1656, 0.6665, 0.5725], ["Ga", 0.3328, 0.0006, 0.5719], ["Ga", 0.1673, 0.1674, 0.5722], ["Ga", 0.3317, 0.4988, 0.5722], ["Ga", 0.4994, 0.8329, 0.5722], ["Ga", 0.5002, 0.3325, 0.5716], ["Ga", 0.6678, 0.6684, 0.572], ["Ga", 0.8323, 0.9996, 0.5723], ["Ga", 0.6667, 0.1661, 0.5724], ["Ga", 0.8342, 0.5009, 0.5725], ["Ga", 0.9998, 0.8332, 0.5718], ["Ga", 0.0003, 0.3329, 0.5725], ["N", 0.0, 0.5, 0.5578], ["N", 0.1667, 0.8333, 0.5578], ["N", 0.0, 0.0, 0.5578], ["N", 0.1667, 0.3333, 0.5578], ["N", 0.3333, 0.6667, 0.5578], ["N", 0.3333, 0.1667, 0.5578], ["N", 0.5, 0.5, 0.5578], ["N", 0.6667, 0.8333, 0.5578], ["N", 0.5, 0.0, 0.5578], ["N", 0.6667, 0.3333, 0.5578], ["N", 0.8333, 0.6667, 0.5578], ["N", 0.8333, 0.1667, 0.5578], ["Ga", 0.0, 0.5, 0.5138], ["Ga", 0.1667, 0.8333, 0.5138], ["Ga", 0.0, 0.0, 0.5138], ["Ga", 0.1667, 0.3333, 0.5138], ["Ga", 0.3333, 0.6667, 0.5138], ["Ga", 0.3333, 0.1667, 0.5138], ["Ga", 0.5, 0.5, 0.5138], ["Ga", 0.6667, 0.8333, 0.5138], ["Ga", 0.5, 0.0, 0.5138], ["Ga", 0.6667, 0.3333, 0.5138], ["Ga", 0.8333, 0.6667, 0.5138], ["Ga", 0.8333, 0.1667, 0.5138], ["N", 0.1667, 0.6667, 0.4994], ["N", 0.3333, 1.0, 0.4994], ["N", 0.1667, 0.1667, 0.4994], ["N", 0.3333, 0.5, 0.4994], ["N", 0.5, 0.8333, 0.4994], ["N", 0.5, 0.3333, 0.4994], ["N", 0.6667, 0.6667, 0.4994], ["N", 0.8333, 1.0, 0.4994], ["N", 0.6667, 0.1667, 0.4994], ["N", 0.8333, 0.5, 0.4994], ["N", 0.0, 0.8333, 0.4994], ["N", 1.0, 0.3333, 0.4994], ["Ga", 0.1667, 0.6667, 0.4554], ["Ga", 0.3333, 1.0, 0.4554], ["Ga", 0.1667, 0.1667, 0.4554], ["Ga", 0.3333, 0.5, 0.4554], ["Ga", 0.5, 0.8333, 0.4554], ["Ga", 0.5, 0.3333, 0.4554], ["Ga", 0.6667, 0.6667, 0.4554], ["Ga", 0.8333, 1.0, 0.4554], ["Ga", 0.6667, 0.1667, 0.4554], ["Ga", 0.8333, 0.5, 0.4554], ["Ga", 0.0, 0.8333, 0.4554], ["Ga", 1.0, 0.3333, 0.4554], ["N", 0.0, 0.5, 0.441], ["N", 0.1667, 0.8333, 0.441], ["N", 0.0, 0.0, 0.441], ["N", 0.1667, 0.3333, 0.441], ["N", 0.3333, 0.6667, 0.441], ["N", 0.3333, 0.1667, 0.441], ["N", 0.5, 0.5, 0.441], ["N", 0.6667, 0.8333, 0.441], ["N", 0.5, 0.0, 0.441], ["N", 0.6667, 0.3333, 0.441], ["N", 0.8333, 0.6667, 0.441], ["N", 0.8333, 0.1667, 0.441], ["Ga", 0.0, 0.5, 0.397], ["Ga", 0.1667, 0.8333, 0.397], ["Ga", 0.0, 0.0, 0.397], ["Ga", 0.1667, 0.3333, 0.397], ["Ga", 0.3333, 0.6667, 0.397], ["Ga", 0.3333, 0.1667, 0.397], ["Ga", 0.5, 0.5, 0.397], ["Ga", 0.6667, 0.8333, 0.397], ["Ga", 0.5, 0.0, 0.397], ["Ga", 0.6667, 0.3333, 0.397], ["Ga", 0.8333, 0.6667, 0.397], ["Ga", 0.8333, 0.1667, 0.397], ["N", 0.1667, 0.6667, 0.3827], ["N", 0.3333, 1.0, 0.3827], ["N", 0.1667, 0.1667, 0.3827], ["N", 0.3333, 0.5, 0.3827], ["N", 0.5, 0.8333, 0.3827], ["N", 0.5, 0.3333, 0.3827], ["N", 0.6667, 0.6667, 0.3827], ["N", 0.8333, 1.0, 0.3827], ["N", 0.6667, 0.1667, 0.3827], ["N", 0.8333, 0.5, 0.3827], ["N", 0.0, 0.8333, 0.3827], ["N", 1.0, 0.3333, 0.3827], ["H", 0.3333, 1.0, 0.3597], ["H", 0.1667, 0.1667, 0.3597], ["H", 0.3333, 0.5, 0.3597], ["H", 0.5, 0.8333, 0.3597], ["H", 0.6667, 0.6667, 0.3597], ["H", 0.6667, 0.1667, 0.3597], ["H", 0.8333, 0.5, 0.3597], ["H", 0.0, 0.8333, 0.3597], ["H", 1.0, 0.3333, 0.3597], ["Ga", 0.9983, 0.498, 0.0003], ["Ga", 0.1711, 0.8348, 0.0004], ["Ga", 0.0008, 0.0001, 0.0008], ["Ga", 0.1643, 0.3317, 0.001], ["Ga", 0.3382, 0.6661, 0.9996], ["Ga", 0.3319, 0.1692, 0.0023], ["Ga", 0.5013, 0.4986, 0.9985], ["Ga", 0.6681, 0.8335, 0.0007], ["Ga", 0.4994, 0.9974, 0.0008], ["Ga", 0.6656, 0.3309, 0.0019], ["Ga", 0.8367, 0.6677, 0.9966], ["Ga", 0.8318, 0.1662, 0.0006], ["N", 0.1694, 0.666, 0.0131], ["N", 0.3345, 0.0022, 0.0148], ["N", 0.1636, 0.1662, 0.0157], ["N", 0.3343, 0.4976, 0.0136], ["N", 0.5018, 0.8322, 0.0154], ["N", 0.4999, 0.3345, 0.015], ["N", 0.6692, 0.6659, 0.0128], ["N", 0.8345, 0.9994, 0.0148], ["N", 0.6648, 0.1633, 0.0156], ["N", 0.8343, 0.5027, 0.0145], ["N", 0.0021, 0.8328, 0.0139], ["N", 0.9994, 0.3333, 0.0152], ["Ga", 0.1671, 0.6664, 0.0578], ["Ga", 0.3337, 0.0003, 0.0586], ["Ga", 0.1657, 0.1665, 0.059], ["Ga", 0.3338, 0.4997, 0.0579], ["Ga", 0.5005, 0.8334, 0.0586], ["Ga", 0.5002, 0.3341, 0.0586], ["Ga", 0.6676, 0.6663, 0.0574], ["Ga", 0.8335, 0.0001, 0.0584], ["Ga", 0.6664, 0.166, 0.0588], ["Ga", 0.8338, 0.5013, 0.058], ["Ga", 0.9996, 0.8327, 0.0579], ["Ga", 0.9997, 0.3333, 0.0586], ["N", 0.0, 0.5, 0.0727], ["N", 0.1667, 0.8333, 0.0727], ["N", 0.0, 0.0, 0.0727], ["N", 0.1667, 0.3333, 0.0727], ["N", 0.3333, 0.6667, 0.0727], ["N", 0.3333, 0.1667, 0.0727], ["N", 0.5, 0.5, 0.0727], ["N", 0.6667, 0.8333, 0.0727], ["N", 0.5, 0.0, 0.0727], ["N", 0.6667, 0.3333, 0.0727], ["N", 0.8333, 0.6667, 0.0727], ["N", 0.8333, 0.1667, 0.0727], ["Ga", 0.0, 0.5, 0.1167], ["Ga", 0.1667, 0.8333, 0.1167], ["Ga", 0.0, 0.0, 0.1167], ["Ga", 0.1667, 0.3333, 0.1167], ["Ga", 0.3333, 0.6667, 0.1167], ["Ga", 0.3333, 0.1667, 0.1167], ["Ga", 0.5, 0.5, 0.1167], ["Ga", 0.6667, 0.8333, 0.1167], ["Ga", 0.5, 0.0, 0.1167], ["Ga", 0.6667, 0.3333, 0.1167], ["Ga", 0.8333, 0.6667, 0.1167], ["Ga", 0.8333, 0.1667, 0.1167], ["N", 0.1667, 0.6667, 0.1311], ["N", 0.3333, 1.0, 0.1311], ["N", 0.1667, 0.1667, 0.1311], ["N", 0.3333, 0.5, 0.1311], ["N", 0.5, 0.8333, 0.1311], ["N", 0.5, 0.3333, 0.1311], ["N", 0.6667, 0.6667, 0.1311], ["N", 0.8333, 1.0, 0.1311], ["N", 0.6667, 0.1667, 0.1311], ["N", 0.8333, 0.5, 0.1311], ["N", 0.0, 0.8333, 0.1311], ["N", 1.0, 0.3333, 0.1311], ["Ga", 0.1667, 0.6667, 0.1751], ["Ga", 0.3333, 1.0, 0.1751], ["Ga", 0.1667, 0.1667, 0.1751], ["Ga", 0.3333, 0.5, 0.1751], ["Ga", 0.5, 0.8333, 0.1751], ["Ga", 0.5, 0.3333, 0.1751], ["Ga", 0.6667, 0.6667, 0.1751], ["Ga", 0.8333, 1.0, 0.1751], ["Ga", 0.6667, 0.1667, 0.1751], ["Ga", 0.8333, 0.5, 0.1751], ["Ga", 0.0, 0.8333, 0.1751], ["Ga", 1.0, 0.3333, 0.1751], ["N", 0.0, 0.5, 0.1895], ["N", 0.1667, 0.8333, 0.1895], ["N", 0.0, 0.0, 0.1895], ["N", 0.1667, 0.3333, 0.1895], ["N", 0.3333, 0.6667, 0.1895], ["N", 0.3333, 0.1667, 0.1895], ["N", 0.5, 0.5, 0.1895], ["N", 0.6667, 0.8333, 0.1895], ["N", 0.5, 0.0, 0.1895], ["N", 0.6667, 0.3333, 0.1895], ["N", 0.8333, 0.6667, 0.1895], ["N", 0.8333, 0.1667, 0.1895], ["Ga", 0.0, 0.5, 0.2335], ["Ga", 0.1667, 0.8333, 0.2335], ["Ga", 0.0, 0.0, 0.2335], ["Ga", 0.1667, 0.3333, 0.2335], ["Ga", 0.3333, 0.6667, 0.2335], ["Ga", 0.3333, 0.1667, 0.2335], ["Ga", 0.5, 0.5, 0.2335], ["Ga", 0.6667, 0.8333, 0.2335], ["Ga", 0.5, 0.0, 0.2335], ["Ga", 0.6667, 0.3333, 0.2335], ["Ga", 0.8333, 0.6667, 0.2335], ["Ga", 0.8333, 0.1667, 0.2335], ["N", 0.1667, 0.6667, 0.2478], ["N", 0.3333, 1.0, 0.2478], ["N", 0.1667, 0.1667, 0.2478], ["N", 0.3333, 0.5, 0.2478], ["N", 0.5, 0.8333, 0.2478], ["N", 0.5, 0.3333, 0.2478], ["N", 0.6667, 0.6667, 0.2478], ["N", 0.8333, 1.0, 0.2478], ["N", 0.6667, 0.1667, 0.2478], ["N", 0.8333, 0.5, 0.2478], ["N", 0.0, 0.8333, 0.2478], ["N", 1.0, 0.3333, 0.2478], ["H", 0.3333, 1.0, 0.2708], ["H", 0.1667, 0.1667, 0.2708], ["H", 0.3333, 0.5, 0.2708], ["H", 0.5, 0.8333, 0.2708], ["H", 0.6667, 0.6667, 0.2708], ["H", 0.6667, 0.1667, 0.2708], ["H", 0.8333, 0.5, 0.2708], ["H", 0.0, 0.8333, 0.2708], ["H", 1.0, 0.3333, 0.2708], ["N", 0.5943, 0.732, 0.7478], ["Ti", 0.7093, 0.5054, 0.6911], ["N", 0.9503, 0.6545, 0.8143], ["O", 0.585, 0.2376, 0.8674], ["O", 0.7516, 0.2348, 0.7351], ["O", 0.2097, 0.4214, 0.8608], ["N", 0.7714, 0.6729, 0.8586], ["O", 0.161, 0.8702, 0.6708], ["O", 0.4443, 0.1227, 0.7301], ["O", 0.6753, 0.4254, 0.8203], ["N", 0.5459, 0.4088, 0.7181], ["O", 0.5795, 0.6541, 0.9022], ["O", 0.32, 0.966, 0.87], ["Ti", 0.6617, 0.1666, 0.9348], ["O", 0.8086, 0.3183, 0.9155], ["Ti", 0.1853, 0.1892, 0.936], ["O", 0.9157, 0.2193, 0.8585], ["Ti", 0.6126, 0.2968, 0.7373], ["Ti", 0.8707, 0.8171, 0.8233], ["O", 0.2734, 0.8033, 0.8251], ["O", 0.3777, 0.8365, 0.9083], ["Ti", 0.7835, 0.7145, 0.9002], ["O", 0.1248, 0.1183, 0.8685], ["O", 0.1966, 0.9781, 0.7804], ["Ti", 0.1576, 0.4621, 0.6986], ["Ti", 0.5588, 0.6318, 0.854], ["Ti", 0.0717, 0.9929, 0.7486], ["O", 0.3023, 0.1864, 0.9621], ["O", 0.7026, 0.3478, 0.671], ["N", 0.4871, 0.9758, 0.9582], ["O", 0.5507, 0.2947, 0.7737], ["Ti", 0.9321, 0.293, 0.7638], ["Ti", 0.7732, 0.0772, 0.8144], ["O", 0.6068, 0.0305, 0.8352], ["N", 0.8183, 0.4773, 0.719], ["Ti", 0.4667, 0.8217, 0.687], ["O", 0.9823, 0.1794, 0.7884], ["N", 0.8685, 0.4635, 0.8579], ["Ti", 0.4207, 0.5688, 0.754], ["O", 0.1356, 0.7162, 0.7714], ["Ti", 0.9889, 0.3256, 0.9366], ["N", 0.6856, 0.4892, 0.9077], ["Ti", 0.8487, 0.3317, 0.6984], ["O", 0.9932, 0.1649, 0.9155], ["Ti", 0.6782, 0.4266, 0.8656], ["O", 0.1956, 0.1821, 0.7548], ["O", 0.1387, 0.3131, 0.9592], ["Ti", 0.3524, 0.976, 0.9287], ["Ti", 0.4949, 0.4055, 0.811], ["O", 0.0664, 0.4306, 0.9038], ["Ti", 0.5044, 0.85, 0.7648], ["O", 0.3831, 0.6845, 0.9594], ["Ti", 0.139, 0.8188, 0.8051], ["O", 0.4539, 0.8571, 0.7256], ["O", 0.4895, 0.1384, 0.9178], ["Ti", 0.9979, 0.6192, 0.7385], ["O", 0.1728, 0.0055, 0.7153], ["O", 0.0001, 0.9947, 0.9581], ["O", 0.5077, 0.4945, 0.957], ["N", 0.6722, 0.3225, 0.9602], ["Ti", 0.278, 0.3141, 0.8628], ["O", 0.9025, 0.8629, 0.781], ["O", 0.4339, 0.7052, 0.8575], ["O", 0.0042, 0.4591, 0.6721], ["Ti", 0.509, 0.4728, 0.9182], ["Ti", 0.3166, 0.7695, 0.865], ["N", 0.8497, 0.9079, 0.9008], ["Ti", 0.331, 0.0401, 0.6934], ["O", 0.9884, 0.0005, 0.6699], ["O", 0.4501, 0.9804, 0.7801], ["N", 0.7008, 0.9713, 0.779], ["O", 0.3175, 0.3203, 0.9082], ["O", 0.1357, 0.644, 0.87], ["Ti", 0.8177, 0.0064, 0.935], ["N", 0.8403, 0.9605, 0.8371], ["O", 0.125, 0.6045, 0.7187], ["Ti", 0.0279, 0.4113, 0.8638], ["O", 0.319, 0.657, 0.6716], ["Ti", 0.485, 0.088, 0.845], ["N", 0.3582, 0.1925, 0.6734], ["N", 0.8718, 0.6757, 0.9533], ["N", 0.825, 0.1627, 0.9583], ["O", 0.8398, 0.1653, 0.6733], ["Ti", 0.8607, 0.4531, 0.8131], ["Ti", 0.9327, 0.0666, 0.8727], ["Ti", 0.1431, 0.9532, 0.8768], ["O", 0.3334, 0.492, 0.7159], ["O", 0.6244, 0.8403, 0.6718], ["N", 0.0056, 0.7771, 0.8973], ["O", 0.5242, 0.4968, 0.6677], ["Ti", 0.3934, 0.0975, 0.7749], ["O", 0.9788, 0.4718, 0.9589], ["Ti", 0.9725, 0.6655, 0.859], ["O", 0.421, 0.1584, 0.817], ["Ti", 0.0249, 0.8436, 0.9394], ["O", 0.2815, 0.2873, 0.8207], ["N", 0.9969, 0.3077, 0.7191], ["Ti", 0.1794, 0.2818, 0.785], ["Ti", 0.8054, 0.4644, 0.9391], ["O", 0.6768, 0.8536, 0.9587], ["O", 0.578, 0.6061, 0.8145], ["N", 0.3665, 0.6732, 0.7791], ["Ti", 0.1682, 0.5725, 0.7873], ["O", 0.945, 0.4719, 0.7707], ["N", 0.8454, 0.6871, 0.6734], ["Ti", 0.9955, 0.8487, 0.6902], ["O", 0.1928, 0.0245, 0.9173], ["O", 0.4061, 0.4235, 0.777], ["Ti", 0.7749, 0.8822, 0.7561], ["O", 0.9799, 0.7758, 0.7299], ["Ti", 0.3969, 0.3746, 0.6938], ["Ti", 0.982, 0.1513, 0.6945], ["O", 0.8071, 0.256, 0.7999], ["N", 0.4862, 0.4365, 0.8587], ["O", 0.1831, 0.8576, 0.9584], ["N", 0.053, 0.8767, 0.8394], ["N", 0.1581, 0.3093, 0.6755], ["O", 0.4497, 0.9721, 0.671], ["N", 0.9236, 0.0041, 0.7277], ["Ti", 0.504, 0.8315, 0.9383], ["O", 0.6711, 0.0057, 0.9146], ["O", 0.0639, 0.4769, 0.8218], ["N", 0.15, 0.4172, 0.7671]]}, "definitions": "The barrier for holes is the channel's valence edge less the insulator's, and that for electrons is the insulator's conduction edge less the channel's. By our own rule, the glass's valence edge passes over one filled level for every 20 anions, which in oxides usually puts it 0.2 to 0.7 eV under the highest, and with nitrogen can put it further. Its conduction edge passes over up to as many empty levels that are spread over fewer than ten atoms.", "run_times": ["r²SCAN and HSE06 on the channel's crystal (4 atoms): 11 s on 16 vCPUs (Intel Xeon).", "melt, quench and vibrations of the glass with PET-MAD, 6 runs (107 atoms): 1,959 to 2,448 s each on 4 vCPUs (AMD EPYC).", "r²SCAN relaxation of the glass in the DFT code, 6 runs (107 atoms): 174 to 356 s each on 16 vCPUs (AMD EPYC).", "levels of the glass in the DFT code, once with HSE06 and twice with dielectric-dependent PBE0, 6 runs (107 atoms): 289 to 565 s each on 16 vCPUs (AMD EPYC).", "melt and quench of the insulator on the channel with PET-MAD, 10 runs (291 atoms): 751 to 1,972 s each on 16 vCPUs (AMD EPYC, Intel Xeon).", "r²SCAN relaxation of the stack in the DFT code, 10 runs (381 atoms): 341 to 791 s each on 16 vCPUs (AMD EPYC)."]}